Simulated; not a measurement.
{"formula": "Cu2PdO4", "space_group": "C2/m", "property": "relaxed structure and formation energy", "method": {"name": "r²SCAN+U (U = 3 eV on Cu)", "program": "dft", "known_error": "On oxides, oxysalts and halides of mono- and divalent Cu in our tests, each left out of the fit of its elements' energies, it missed measured formation enthalpies by 0.02 eV per atom on average. Its competing phases and elements may have used any of our builds. Put on one zero, their energies agreed within 0.13 meV per atom in nine of ten, but about one magnetic run in fifty ended in another state."}, "notes": ["A learned potential took the relaxation's first steps, and DFT finished it. No distortion of lower symmetry was looked for, except any that an order of spins or orbitals brings, so the crystal may be unstable against one.", "The hull is built from a list of measured and predicted phases of these elements, in the same method. Most of those were relaxed by a learned potential and then loosely by DFT, which in a few left the potential's cell as it was.", "The energies of the metals with a U, and of O₂, F₂ and Cl₂, each have a shift that is fitted to measured formation enthalpies.", "A label such as O1 counts that element's sites, in the structure's order.", "The formation energy is relative to Cu's fitted energy, fcc Pd (ferromagnetic in r²SCAN, unlike the real metal; the moments lower that metal by about 10 meV per Pd atom) and O₂'s fitted energy.", "Our list of phases has no other structure of this formula, so none was compared.", "Its gap is called direct or indirect in the zone of the magnetic cell, which is twice as large as the crystal's primitive cell and folds its bands.", "In our tests on ten oxides and oxychlorides of divalent Cu, the gap in r²SCAN with a U missed measured ones by 0.4 eV on average, and was from 1.0 too narrow to 0.4 too wide.", "r²SCAN+U can choose the wrong magnetic order, or give one to a crystal that really has none.", "Where Cu is beyond divalent, the gap and the moments can be false: r²SCAN with a U gave both to LaCuO₃, whose films are paramagnetic metals (Wang et al., arXiv:2504.07369, 2025)."], "caution": "Some of these results are doubtful; see the notes after them.", "structure": {"cell": {"a": 10.438, "b": 3.191, "c": 4.913, "beta": 112.81}, "sites": [["Cu", "4i", 0.302, 0, 0.3249], ["Pd", "2a", 0, 0, 0], ["O", "4i", 0.1392, 0, 0.4164], ["O", "4i", 0.3933, 0, 0.065]], "relaxed_in": "r²SCAN+U (U = 3 eV on Cu)", "before_relaxation": {"source": "a calculated one from the Alexandria database", "space_group": "C2/m", "cell": {"a": 10.727, "b": 3.219, "c": 4.995, "beta": 112.55}, "sites": [["Cu", "4i", 0.311, 0, 0.337], ["Pd", "2a", 0, 0, 0], ["O", "4i", 0.143, 0, 0.4132], ["O", "4i", 0.3965, 0, 0.0777]]}}, "values": {"formation_energy_eV_per_atom": -0.598, "energy_above_hull_meV_per_atom": 104, "band_gap_eV": 0.12, "gap_is_direct": false, "least_direct_gap_eV": 0.44, "density_g_per_cm3": 6.55, "volume_Å3_per_atom": 10.78, "magnetic_order": "antiferromagnetic", "kind_of_order_is_decided_in_this_method": true, "net_moment_μB_per_formula_unit": 0.0, "dimensions_of_bonding": 3, "is_polar": false, "nearest_neighbours_Å": {"Cu–O": 1.87, "Pd–O": 2.0}, "neighbours": {"Cu": "4 O (1 at 1.87, 1 at 1.92 and 2 at 1.98 Å) [CuO₄, with angles of 86, 107, 109 and 153°]", "Pd": "6 O (2 at 2.00 and 4 at 2.04 Å) [PdO₆ octahedron, angles 77 to 103°]", "O1": "3 Cu (1 at 1.92 and 2 at 1.98 Å) and 1 Pd at 2.00 Å", "O2": "1 Cu at 1.87 Å and 2 Pd at 2.04 Å"}, "shortest_distances_of_other_pairs_Å": {"Cu–Cu": 2.85, "Cu–Pd": 2.93, "Pd–Pd": 3.19}, "lowest_mixture_of_other_formulas": [{"formula": "CuO", "space_group": "C2/c", "share_of_atoms": 0.476, "formation_energy_eV_per_atom": -0.813, "structure_is_from": "the Materials Project"}, {"formula": "CuPd3O6", "space_group": "Cmmm", "share_of_atoms": 0.476, "formation_energy_eV_per_atom": -0.661, "structure_is_from": "OQMD"}, {"formula": "O2", "share_of_atoms": 0.048}], "energy_above_that_mixture_meV_per_atom": 104}, "notes_on_the_results": {"notes": ["Through its 4 O, Cu shares edges with 2 Cu, and corners with 2 Cu (Cu–O–Cu 107°) and 5 Pd. Through its 6 O, Pd shares edges with 2 Pd, and corners with 10 Cu.", "Occupations of the d shells' natural orbitals, out of 1 for each spin, with U = 3 eV on Cu: Cu, majority 1.00, 0.99 × 3, 0.98 and minority 0.99 × 3, 0.98, 0.38.", "The electrons with a U may settle in several states, and this is the lowest that a search found in this cell."]}, "run_times": {"relaxation_and_ground_state": ["The learned potential PET-MAD, first guess at the structure, which DFT may not use (7 atoms): 15 s on 4 vCPUs (AMD EPYC).", "r²SCAN+U single point, 10 runs: from 9 s (14 atoms, 36 k-points, spin-polarised, light settings) to 21 s (7 atoms, 384 k-points, spin-polarised, light settings) on 4 vCPUs (AMD EPYC), summing to 2.4 min.", "r²SCAN+U single point, 12 runs (spin-polarised): from 9 s (14 atoms, 216 k-points, light settings) to 35 s (14 atoms, 648 k-points) on 16 vCPUs (AMD EPYC), summing to 2.9 min.", "r²SCAN+U search for the lowest filling of the orbitals, 2 runs (spin-polarised, light settings): 10 s (14 atoms, 18 k-points) and 26 s (7 atoms, 36 k-points) on 4 vCPUs (AMD EPYC).", "r²SCAN+U relaxation, 2 runs (spin-polarised): 27 s (7 atoms, 512 k-points, 8 steps) and 62 s (14 atoms, 648 k-points, 6 steps) on 16 vCPUs (AMD EPYC).", "r²SCAN+U single point with band energies, 2 runs (14 atoms, 648 k-points, spin-polarised): 44 s (bands at 39 k-points) and 50 s (bands at 227 k-points) on 16 vCPUs (AMD EPYC).", "Together these used 1.8 vCPU-hours."]}}